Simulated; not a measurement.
{"formula": "CrRh5", "space_group": "Cmmm", "property": "relaxed structure and formation energy", "method": {"name": "r²SCAN", "program": "dft", "known_error": "On magnetic metals in our tests, it missed measured formation enthalpies by 0.08 eV per atom and volumes by 2% on average. Its competing phases and elements may have used any of our builds. Put on one zero, their energies agreed within 0.13 meV per atom in nine of ten, but about one magnetic run in fifty ended in another state."}, "notes": ["A learned potential took the relaxation's first steps, and DFT finished it. No distortion of lower symmetry was looked for, except any that an order of spins or orbitals brings, so the crystal may be unstable against one.", "The hull is built from a list of measured and predicted phases of these elements, in the same method. Most of those were relaxed by a learned potential and then loosely by DFT, which in a few left the potential's cell as it was.", "In our tests the cohesive energies of 22 transition metals missed by 0.4 eV per atom on average, and a compound carries its elements' errors in proportion.", "The states at the Fermi level are averaged over about 0.1 eV.", "A label such as Rh1 counts that element's sites, in the structure's order.", "The formation energy is relative to antiferromagnetic bcc Cr and fcc Rh.", "Our list of phases has no other structure of this formula, so none was compared.", "r²SCAN puts the magnetic metals Cr, Fe and Co too low in energy beside many of their compounds, so one that has been made can seem unstable, most of all where that element is among its competing phases. In our tests, the formation energies of CoSb, Co₂P, Zr₂Co, HfCo₂, FeGe, FeSi and Cr₃Si lay about 0.1 to 0.2 eV per atom above measured ones, but those of Pt's alloys with Cr or Fe (CrPt₃, FePt, FePt₃ and Fe₃Pt) lay about as far below.", "r²SCAN can give a metal moments that are too large, or that the real one lacks, and can choose the wrong order."], "values": {"formation_energy_eV_per_atom": -0.102, "energy_above_hull_meV_per_atom": 1, "cohesive_energy_eV_per_atom": 5.22, "band_gap_eV": 0.0, "states_at_fermi_level_per_eV_per_atom": 0.97, "unenhanced_sommerfeld_coefficient_mJ_per_K2_per_mol_of_atoms": 2.28, "density_g_per_cm3": 11.52, "volume_Å3_per_atom": 13.61, "magnetic_order": "ferromagnetic", "kind_of_order_is_decided_in_this_method": true, "net_moment_μB_per_formula_unit": 0.94, "dimensions_of_bonding": 3, "is_polar": false, "nearest_neighbours_Å": {"Cr–Rh": 2.66, "Rh–Rh": 2.66}, "neighbours": {"Cr": "12 Rh (4 at 2.66 and 8 at 2.68 Å) [cuboctahedron]", "Rh1": "8 Rh (4 at 2.66 and 4 at 2.67 Å) and 4 Cr at 2.68 Å [cuboctahedron]", "Rh2": "2 Cr at 2.66 Å and 10 Rh at 2.66 to 2.73 Å [cuboctahedron]", "Rh3": "10 Rh at 2.67 to 2.71 Å and 2 Cr at 2.68 Å [cuboctahedron]"}, "shortest_distances_of_other_pairs_Å": {"Cr–Cr": 3.78}, "lowest_mixture_of_other_formulas": [{"formula": "CrRh3", "space_group": "Pm-3m", "share_of_atoms": 0.667, "formation_energy_eV_per_atom": -0.155, "structure_is_from": "the Materials Project"}, {"formula": "Rh", "share_of_atoms": 0.333}], "energy_above_that_mixture_meV_per_atom": 1}, "structure": {"cell": {"a": 3.785, "b": 11.393, "c": 3.788}, "sites": [["Cr", "2a", 0, 0, 0], ["Rh", "2c", 0.5, 0, 0.5], ["Rh", "4i", 0, 0.3363, 0], ["Rh", "4j", 0, 0.1659, 0.5]], "relaxed_in": "r²SCAN", "before_relaxation": {"source": "a calculated one from the Alexandria database", "space_group": "Cmmm", "cell": {"a": 3.808, "b": 11.417, "c": 3.822}, "sites": [["Cr", "2a", 0, 0, 0], ["Rh", "2c", 0.5, 0, 0.5], ["Rh", "4i", 0, 0.3387, 0], ["Rh", "4j", 0, 0.1645, 0.5]]}}, "notes_on_the_results": {"notes": ["The relaxed crystal is itself among the listed phases, one from Alexandria."]}, "run_times": {"relaxation_and_ground_state": ["The learned potential PET-OMat, first guess at the structure, which DFT may not use (6 atoms): 10 s on 4 vCPUs (AMD EPYC).", "r²SCAN single point, 2 runs (6 atoms, spin-polarised): 9 s (120 k-points) and 33 s (378 k-points, light settings) on 4 vCPUs (AMD EPYC).", "r²SCAN relaxation (6 atoms, 480 k-points, spin-polarised, 6 steps): 34 s on 4 vCPUs (Intel Xeon 6975P-C).", "r²SCAN relaxation, 2 runs (12 atoms, spin-polarised, 4 steps): 19 s (245 k-points) and 37 s (486 k-points) on 16 vCPUs (AMD EPYC).", "r²SCAN single point, 9 runs: from 9 s (6 atoms, 378 k-points, light settings) to 29 s (6 atoms, 972 k-points, spin-polarised) on 4 vCPUs, summing to 2.2 min.", "r²SCAN single point, 4 runs (spin-polarised): from 9 s (12 atoms, 200 k-points, light settings) to 29 s (12 atoms, 486 k-points) on 16 vCPUs (AMD EPYC), summing to 65 s.", "r²SCAN single point with band energies (6 atoms, 972 k-points, bands at 375 k-points, spin-polarised): 39 s on 4 vCPUs (AMD EPYC).", "Together these used 50 vCPU-minutes."]}}